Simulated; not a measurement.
{"film": "Ir", "face": "Ir(100)", "precursor": "Ir(hfac)(CO)2", "co_reactants": ["O3", "H2"], "abbreviations": {"Hhfac": "hexafluoroacetylacetone (enol), C5H2O2F6", "hfac": "hexafluoroacetylacetonate, C5HO2F6"}, "about": "A calculated cycle of thermal atomic layer deposition (ALD), in growth on one face of the film itself, so it says nothing of nucleation on another material. Its values are calculated, and use a measurement only where they say so. The precursor and the process may never have been tried, and volatility wasn't calculated. * marks an adsorbed species, (g) a gas and (s) a solid. Formulas show which atoms are joined, and no multiple bonds.", "caveat": "In rev-vdW-DF2's tests of this slab with Cl, CO and an adatom, a finer k-mesh than the energies' moved an energy of adsorption by up to 0.009 eV (0.5%), a wider cell (where the site was the same) by 0.02 eV (0.9%), and more held layers by 0.06 eV (3.3%), where the percentages are of those energies' mean size. This face is as it was cut. A real clean Ir(100) takes on a denser, nearly hexagonal top layer, which many adsorbates undo, and which wasn't calculated.", "series": ["Thermal ALD on Ir(100) with O3 and then H2, in which the metal's precursor changes", "Thermal ALD on Ir(100) from Ir(hfac)(CO)2, in which the co-reactant changes", "Thermal ALD from Ir(hfac)(CO)2 and O3 and then H2, in which the film or its face changes"], "conditions": "Ir(hfac)(CO)2 at 10 Pa for 2 s, then O3 at 100 Pa for 10 s, then H2 at 100 Pa for 10 s, each followed by 5 s in vacuum.", "method": {"slab": "The slab was cut from the crystal at rev-vdW-DF2's lattice (a = 3.859 Å), and is 7.7 Å thick, with its lowest 60% of atoms held. In rev-vdW-DF2 its surface energy is 22% above that of the lowest face that was tried, (111).", "dft": "Plane-wave PAW DFT in our DFT code. Each adsorbed fragment and each step was calculated alone on a slab about 11 to 14 Å wide. Learned potentials proposed poses and paths, and rev-vdW-DF2 gave the structures and the adsorbates' harmonic vibrations. r²SCAN+rVV10, optB88-vdW and RPBE are single points on those. optB88-vdW is close kin to rev-vdW-DF2, so their agreement shows little. RPBE has no dispersion, and can leave a molecule unbound on those structures, which acts as a false barrier to its landing, so its kinetics means little for bulky precursors.", "network": "The steps were listed by rule: the loss of each ligand, the scissions of small fragments, chosen transfers of H and of ligands, and the ways to volatile products. A step outside that list may be faster. A metal complex or silane that any of our cycles doses is taken only in the pose in which it lands, even where a step makes it on the face. Some have a form that is lower by 0.2 to about 2 eV, so such a step can be far too slow. A larger ligand breaks down only by the one or two routes that a rough search with the learned potential PET-MAD found easiest, and takes H in one order. That choice matters: for one Ru precursor, adding other cycles' carbon fragments cut the growth 7 to 600 times, and the precursor's own deposition thousands of times.", "rates": "Harmonic transition-state theory, on the adsorbates' own modes less a saddle's lowest, with those under 50 cm⁻¹ raised to that, and ideal gases with their full entropy. There's no tunnelling, and equivalent paths count once. Diffusion and a molecule's landing in its adsorbed state are assumed to have no barrier. An atom joins or leaves a solid, with no barrier, as a bare adatom. On a flat face a lone one usually lies well above the solid, so the last ligand may leave more easily at a real step or island. A metal atom can also do so with one of the face's O, as at a kink, and in a further run with one halogen. Either can give etching, which may or may not be real. Where DFT's layers of a compound film's own elements, or of Al or Zn, gather into islands, atoms also pass straight between those and the solids, which can speed etching as well as growth, though a step's values are a lone adatom's. Other atoms first have to leave theirs.", "simulation": "Our own mean-field rate equations, with 15 sites a nm² and nothing fitted to measurements, ran from the clean face for up to 100 cycles. Residues can go on building up for thousands, so even a growth that isn't marked as still changing may later fall, or stop. By-products never return, one with a metal, Si or B but no C or H leaves no faster than its vapour pressure in that functional allows (where it isn't also a reactant, and the calculated solids and 100 Pa of O2 can make it up; RPBE's is often many powers of ten above the others', and can give false etching), and the face keeps its structure. In a cycle, residues stay on top and block the face, and a solid that their chemical potentials favour is only noted. The precursor was also run by itself, on the steps that all its cycles on this face share, and once more with its metal's carbides, nitrides, oxides and phosphides free to grow and one atomic layer of the film within reach. Any carbon of its own can also become graphite, with no barrier, in a third such run, and in no other. In those three its own O, and its N except on a nitride, are crowded as its other fragments are. No other solid has a surface of its own, so the model can miss the growth of an oxide that ends a real window. The cycles ended sooner only where they repeated exactly, or were very slow to integrate. Any others are marked as still changing if their deposit varied by over 5% plus 0.005 atoms a nm² in the last 30, unless they swing. A swing's mean can depend on the time steps. Bare foreign adatoms that are under 1e-20 a site name no solid, unless the face also holds islands of them, or bare carbon chains.", "crowding": "A fragment's binding weakens as in DFT's layers of it, or of one with the same two or more atoms other than H, and steeply beyond the densest, which a small cell can make too sharp for a large ligand. Any other, and NH3, is raised by the layer's spreading pressure times its van der Waals footprint, and if it's volatile by at most its binding. Any attraction in DFT's layers is left out, unless single atoms gather into islands. A gas with a calculated vapour pressure counts as volatile above 1e-4 Pa, a sharp switch that can itself start or stop the growth. Only this cycle's own layers lend their curves, so another cycle on this face may crowd the same fragment differently. A molecule that may lie on top of the layer takes almost no room, so one that evaporates slowly can pile up past a layer. A metal complex's saddle is raised as its reactants are, and any other by the mean of its two sides. There are no hydrogen bonds between unlike species, so NH3 and H2O are hindered too much. In 5678 of our rev-vdW-DF2 calculations of a fragment or a saddle in a layer of another, made after this rule was chosen, the mean rise was 0.52 eV, and 0.80 eV by this rule, whose mean error was 0.50 eV (77% of the rises' mean size). 40% of those layers were of O, CO, Cl or F, and 75% on pure metals. A full layer can jam, since a step's products need their whole size in it, which can give a false lack of growth. Growth can be very sensitive to those sizes: making one residue 7% smaller cut one cycle's a hundredfold, and giving fragments that differ only in H their own sizes, in place of one, moved some onsets by over 200 K, in several functionals alike. The model also assumes that H crowds only H, that bare metal atoms crowd only each other, that a co-reactant's own O, N, halogen, Si, B, Al or Zn species crowd only each other (but for O beside a halide or oxide precursor), and that all the rest crowd each other. In DFT's layers those groups do crowd each other. The assumption stands in for a real layer's defects and for reactions on top of it, so the groups' amounts can add up to more than a real face holds. One further run has a single group. Where a layer was calculated in two cells, and its lone fragment binds more strongly in the wider one than in the narrower, that gain is left out, as is any smaller repulsion."}, "checks_against_measurements": ["This model missed our pass mark against published processes (70% of each outcome right, and temperatures within 50 K, better than guessing their median and 75% in order). So did an earlier version, whose cases guided its changes. It ran at its own doses, on flat faces, and is fitted to no case, but wasn't built blind to any. Growth counted, self-limited or not, at any temperature that the paper tried, unless one foreign solid stayed favoured. The figures are rev-vdW-DF2's. Its new cases are too few for a pass. Of 6 processes that grew the metal, it grew it in 3, but all of those are just old cases with one more dose. In 6 that grew an oxide or a nitride, it grew no metal, but nothing else either. For 7 precursors, its temperatures of decomposition were a mean 219 K from the published ones (42% of the absolute temperature; +162 K with its sign), or 120 K (23%; +40 K) if their carbon can become graphite, against 85 K for guessing their median. Many of the published ones are only upper bounds, and one is disputed. On the old cases, which are no test of the changes, it grew the metal in 19 of the 24 that did (RPBE in 4, and rev-vdW-DF2 in 2 if every adsorbate crowds every other), and wrongly in 3 of the 11 that didn't. It was off by 78 K (16%; +58 K) in 18 lowest reported temperatures of growth, against 47 K for guessing, and by 267 K (50%; +255 K) in 8 of decomposition, or 126 K (24%; +37 K) with graphite, against 86 K. Temperatures outside 50 to 650 °C count as those ends, and without graphite 9 of the 15 precursors didn't decompose below 650 °C. Most of the processes that grew the metal burn the ligands of Ru, Rh or Ir, and none confirms the model's growth from a chloride, or of a silicide or an aluminide.", "The model also missed our pass mark on published processes for Co, Cu, Ni, Pt, W and four nitrides, with no silicide or aluminide among them. They were listed beforehand, but the model was then changed after runs on closely related cycles, and a few weren't calculated. In rev-vdW-DF2 it grew the metal in 13 of 15 that did (7 if every adsorbate crowds every other, and 4 in RPBE), though two of those were only a Cu precursor's own decomposition. The count stayed at 13 until more of nitrogen's steps were added, which made it 14, but that came after these results had been seen, so the gain is no test. It grew the metal in just 2 of 12 more that had been set aside as poorer tests. It grew a conducting nitride in 2 of 10 that did, and only from 450 °C. Of 28 that gave an oxide, another nitride or nothing, it wrongly grew the conductor in 11 (4 with that crowding), and nothing in 14. With O₂ or O₃ as the only co-reactant, all 12 processes of Co, Cu, Ni and W really gave oxides, but it gave the metal in 7. It was off by a mean 122 K (23% of the absolute temperature; +89 K with its sign) in 11 lowest reported temperatures of growth, most of all on the nitrides, against 79 K for guessing their median. In 11 temperatures of decomposition, many only bounds and none on Cu or Ni, it was off by 264 K (51%; +264 K), or 135 K (26%; +84 K) with graphite, against 66 K. Those figures count as 650 °C the 2 that didn't grow below that, and the 7 that didn't decompose (1 with graphite).", "Against the tabulated enthalpies of 26 whole reactions of 12 precursors (halides, carbonyls and RuO₄), for each molecule of precursor, the mean absolute error was 1.57 eV (47% of the mean size) in rev-vdW-DF2, 1.59 (47%) in r²SCAN+rVV10, 1.94 (57%) in optB88-vdW and 1.76 (52%) in RPBE. Every one was too far uphill in every method, so the methods' spread doesn't show this error. VASP repeated three of them in all but RPBE, and was a further 0.05 to 0.36 eV uphill (2% to 13% of the error). In rev-vdW-DF2, 93 differences between them of over 0.3 eV (5.1 on average) were 15% off, and 95% had the right sign. So rev-vdW-DF2 missed our pass mark (0.5 eV and 15%). For 3 that burn two precursors' ligands, the mean absolute error was 5.53 eV (8.9% of the mean size) in rev-vdW-DF2, 4.46 (7.1%) in r²SCAN+rVV10, 5.67 (9.1%) in optB88-vdW and 4.88 (7.8%) in RPBE. So rev-vdW-DF2 missed our pass mark (the same).", "Against 15 barriers of small molecules on Ru, Rh, Ir and NiAl, derived from measurements (three are those of functionals that match molecular beams, one of them RPBE), the mean absolute error was 0.41 eV (46% of the mean size) in rev-vdW-DF2, 0.50 (55%) in r²SCAN+rVV10, 0.35 (39%) in optB88-vdW and 0.16 (18%) in RPBE. On average rev-vdW-DF2 put the 7 from the gas 0.56 eV (77%) too low, the 5 splittings on the surface 0.29 eV (31%) too low and the 3 recombinations 0.28 eV (22%) too high. In rev-vdW-DF2, 29 differences between them of over 0.2 eV (0.87 on average) were 58% off, and 86% had the right sign. So rev-vdW-DF2 missed our pass mark (0.2 eV and 25%, with differences under 50% off and 85% right in sign). RPBE met it. Trends between faces are barely tested. No measured case had a halogen, a precursor or a large ligand, or was on Mo or a silicide.", "Against 9 binding energies of H, O and small molecules on Ru, Rh and Ir, derived from measurements, the mean absolute error was 0.33 eV (29% of the mean size) in rev-vdW-DF2, 0.49 (43%) in r²SCAN+rVV10, 0.33 (29%) in optB88-vdW and 0.29 (25%) in RPBE. In rev-vdW-DF2, all of them were too strong. RPBE's error is mostly that of NH₃ and two alkanes, which it binds too weakly or not at all. In rev-vdW-DF2, 7 differences between them of over 0.2 eV (0.61 on average) were 25% off, and 100% had the right sign. So rev-vdW-DF2 missed our pass mark (0.2 eV and 25%, with differences under 50% off and 85% right in sign). Trends between faces are barely tested. No measured case had a halogen, a precursor or a large ligand, or was on Mo or a compound."], "this_network": {"fragments": 81, "steps": {"with a saddle": 132, "with no saddle on their lowest proposed path": 4, "with an estimated top": 4, "dropped, since a fragment of theirs falls apart by itself": 4, "left out for want of a value": 1}, "layers": 12, "left_out": ["C2H5* → CH3* + CH2*"]}, "how_steps_are_given": "Each functional's list is the reaction energy and the barrier (electronic, in eV), and log10 of the rate constant per second at 200, 300 and 400 °C. All are for the bare face, and count from reactants that lie apart, so crowding changes them. A rate is the constant times each reactant's coverage, and a landing's is for one site at its dose's pressure. The bonds and the prefactor are rev-vdW-DF2's, and the prefactor goes with the electronic barrier at 300 °C. The lists of fastest steps rank only scissions, chosen transfers and desorption, and not additions or most other reverse steps, which may be faster.", "cycle": {"simulation": "rev-vdW-DF2's at 250 °C", "outcome": "self-limited growth", "its mean cycle's balance for each Ir atom, to two figures, without traces but with side reactions, which an endless supply of gas can make huge": "Ir(hfac)(CO)2(g) + 8.8e+06 O3(g) + 9.5 H2(g) → Ir(s) + 0.66 CF2O(g) + 5.9 CO2(g) + 0.47 CO(g) + 1.3e+07 O2(g) + 7.7 H2O(g) + 4.7 HF(g)", "route": "One closed route along that cycle's net flows, for one unit of Ir. Others run beside it, so its net reaction needn't be the balance.", "net": {"reaction": "Ir(hfac)(CO)2(g) + 10 O3(g) + 5/2 H2(g) → Ir(s) + 7 CO2(g) + 10 O2(g) + 6 HF(g)", "electronic energy, and free energy at 200, 300 and 400 °C with each gas at 1 bar, in eV": {"rev-vdW-DF2": [-37.66, -43.96, -45.35, -46.71], "r²SCAN+rVV10": [-42.14, -48.44, -49.82, -51.18], "optB88-vdW": [-37.99, -44.29, -45.68, -47.04], "RPBE": [-39.86, -46.15, -47.54, -48.9]}, "agreement": "The functionals agree on the sign at 300 °C, where they differ by up to 4.47 eV, or 9% of its mean size.", "by_other_methods": {"about": "Enthalpy at 298 K, partly from measurement. The gases and the solid's free atoms are in each method, in Gaussians, with rev-vdW-DF2's vibrations. The atoms condense by their elements' measured enthalpies of sublimation (CRC Handbook, 2000), and a compound forms from its elements in rev-vdW-DF2. It has no spin–orbit coupling, whose lowering of a heavy atom would put deposition further downhill. No rate or simulation uses it. Against the tabulated enthalpies of 12 reductions of gaseous halides and oxides by H₂, the mean absolute error was 0.46 eV (20% of the mean size) in ωB97M-V, 0.55 (23%) in ωB97M(2) and 0.35 (15%) in CCSD(T). So ωB97M-V missed our pass mark (0.5 eV and 15%). On the 26 reactions by which the slabs' methods were checked, the mean absolute error was 0.72 eV (21% of the mean size) in ωB97M-V, 0.85 (25%) in ωB97M(2) and 0.32 (9.4%) in CCSD(T). On the 3 that burn ligands, the mean absolute error was 1.68 eV (2.7% of the mean size) in ωB97M-V, 1.68 (2.7%) in ωB97M(2) and 0.32 (2.1%) in CCSD(T) (on the 1 that gave a value). No scored case had Rh or Ir.", "enthalpy_at_25_°C_eV": {"CCSD(T)": -41.31, "ωB97M-V": -44.21, "ωB97M(2)": -43.49}}}, "doses": [{"dose": "Ir(hfac)(CO)2", "sum": "Ir(hfac)(CO)2(g) → Ir(s) + 2 CO2(g) + HF(g) + 5 CF*", "steps": [{"step": "Ir(hfac)(CO)2(g) → Ir(hfac)(CO)2*", "rev-vdW-DF2": [-3.51, 0.0, 3.6, 3.5, 3.5], "r²SCAN+rVV10": [-4.24, 0.0, 3.6, 3.5, 3.5], "optB88-vdW": [-3.48, 0.0, 3.6, 3.5, 3.5], "RPBE": [-0.96, 0.0, 3.6, 3.5, 3.5]}, {"step": "Ir(hfac)(CO)2* → Ir(hfac)(CO)* + CO*, with no saddle by assumption", "note": "Many starts of Ir(hfac)(CO)2* fell apart as they relaxed on the learned potential PET-MAD, so the simulation lets it split and rejoin with no saddle, beside any path that has one. DFT didn't test that.", "reaction_energy_eV": {"r²SCAN+rVV10": -0.99, "optB88-vdW": -0.78, "RPBE": -0.8}}, {"step": "Ir(hfac)(CO)* → Ir(hfac)* + CO*", "rev-vdW-DF2": [0.02, 0.42, 8.1, 8.9, 9.5], "r²SCAN+rVV10": [-0.07, 0.46, 7.7, 8.6, 9.2], "optB88-vdW": [0.02, 0.38, 8.6, 9.3, 9.8], "RPBE": [0.12, 8.1, 8.9, 9.4], "bonds_at_the_saddle": "Ir–C 2.54 Å", "log10_prefactor": 12.6}, {"step": "Ir(hfac)* → Ir(CF3C(O)CC(CF3)O)* + H*", "rev-vdW-DF2": [-0.32, 0.82, 6.3, 7.6, 8.6], "r²SCAN+rVV10": [-0.35, 0.86, 5.9, 7.3, 8.3], "optB88-vdW": [-0.29, 0.88, 5.6, 7.0, 8.1], "RPBE": [0.74, 7.1, 8.3, 9.1], "bonds_at_the_saddle": "C–H 1.48 Å", "log10_prefactor": 14.8}, {"step": "Ir(CF3C(O)CC(CF3)O)* → Ir* + CF3C(O)CC(CF3)O*", "rev-vdW-DF2": [0.0, 3.1, 5.0, 6.3], "r²SCAN+rVV10": [-0.06, 1.08, 2.0, 4.0, 5.4], "optB88-vdW": [0.03, 0.89, 4.0, 5.7, 6.9], "RPBE": [0.08, 0.82, 4.8, 6.3, 7.4], "bonds_at_the_saddle": "Ir–O 2.90 Å", "log10_prefactor": 13.5}, {"step": "CF3C(O)CC(CF3)O* → CC(CF3)O* + CF3CO*", "rev-vdW-DF2": [-0.22, 0.98, 3.0, 4.7, 6.0], "r²SCAN+rVV10": [-0.14, 1.1, 1.7, 3.7, 5.1], "optB88-vdW": [-0.19, 0.95, 3.3, 5.0, 6.2], "RPBE": [-0.41, 0.9, 3.8, 5.4, 6.5], "bonds_at_the_saddle": "C–C 2.11 Å", "log10_prefactor": 13.3}, {"step": "CC(CF3)O* → CF3CO* + C*", "rev-vdW-DF2": [-0.89, 0.87, 4.0, 5.6, 6.7], "r²SCAN+rVV10": [-1.04, 0.9, 3.7, 5.4, 6.5], "optB88-vdW": [-0.82, 0.88, 3.9, 5.5, 6.7], "RPBE": [-0.73, 4.5, 6.0, 7.0], "bonds_at_the_saddle": "C–C 2.01 Å", "log10_prefactor": 13.2}, {"step": "CF3CO* → CCF3* + O*", "times": "2", "rev-vdW-DF2": [-0.25, 0.63, 6.6, 7.8, 8.6], "r²SCAN+rVV10": [-0.3, 0.69, 6.1, 7.3, 8.2], "optB88-vdW": [-0.22, 0.6, 7.0, 8.1, 8.8], "RPBE": [-0.25, 0.62, 6.8, 7.9, 8.7], "bonds_at_the_saddle": "O–C 2.03 Å", "log10_prefactor": 13.3}, {"step": "CCF3* → CCF2* + F*", "times": "2", "rev-vdW-DF2": [0.27, 1.05, 2.1, 4.1, 5.4], "r²SCAN+rVV10": [0.21, 1.12, 1.4, 3.4, 4.9], "optB88-vdW": [0.26, 1.02, 2.5, 4.3, 5.6], "RPBE": [1.16, 1.0, 3.1, 4.6], "bonds_at_the_saddle": "C–F 2.10 Å", "log10_prefactor": 13.3}, {"step": "CCF2* → CCF* + F*", "times": "2", "rev-vdW-DF2": [-0.26, 0.69, 5.6, 6.8, 7.7], "r²SCAN+rVV10": [-0.36, 0.71, 5.3, 6.6, 7.5], "optB88-vdW": [-0.33, 0.61, 6.5, 7.5, 8.3], "RPBE": [0.79, 4.5, 6.0, 7.0], "bonds_at_the_saddle": "C–F 1.83 Å", "log10_prefactor": 12.9}, {"step": "CCF* → CF* + C*", "times": "2", "rev-vdW-DF2": [-0.8, 0.99, 2.9, 4.7, 6.0], "r²SCAN+rVV10": [-0.94, 0.96, 3.2, 4.9, 6.2], "optB88-vdW": [-0.71, 1.05, 2.3, 4.2, 5.5], "RPBE": [-0.77, 0.99, 2.9, 4.7, 6.0], "bonds_at_the_saddle": "C–C 1.92 Å", "log10_prefactor": 13.4}, {"step": "CO* + O* → CO2*", "times": "2", "rev-vdW-DF2": [0.86, 0.95, 2.3, 4.0, 5.2], "r²SCAN+rVV10": [0.84, 1.04, 1.4, 3.3, 4.6], "optB88-vdW": [0.95, 1.0, 1.4, 3.2, 4.5], "RPBE": [1.14, 1.14, -0.6, 1.6, 3.1], "bonds_at_the_saddle": "C–O 1.71 Å", "log10_prefactor": 12.4}, {"step": "CO2* → CO2(g)", "times": "2", "rev-vdW-DF2": [0.3, 0.3, 13.0, 13.1, 13.1], "r²SCAN+rVV10": [0.59, 0.59, 10.5, 11.6, 12.3], "optB88-vdW": [0.24, 0.24, 13.0, 13.1, 13.1], "RPBE": [-0.64, 0.0, 13.0, 13.1, 13.1], "log10_prefactor": 15.7}, {"step": "C* + F* → CF*", "times": "3", "rev-vdW-DF2": [0.0, 1.31, -0.9, 1.5, 3.2], "r²SCAN+rVV10": [1.54, -3.4, -0.5, 1.5], "optB88-vdW": [0.03, 1.32, -1.0, 1.5, 3.2], "RPBE": [-0.1, 1.24, -0.1, 2.2, 3.8], "bonds_at_the_saddle": "C–F 1.84 Å", "log10_prefactor": 13.0}, {"step": "F* + H* → HF*", "rev-vdW-DF2": [0.46, 0.9, 4.2, 5.8, 7.0], "r²SCAN+rVV10": [0.71, 1.11, 1.9, 3.9, 5.4], "optB88-vdW": [0.47, 0.92, 4.0, 5.6, 6.8], "RPBE": [0.82, 5.1, 6.5, 7.6], "bonds_at_the_saddle": "F–H 1.29 Å", "log10_prefactor": 13.7}, {"step": "HF* → HF(g)", "rev-vdW-DF2": [0.18, 0.18, 11.1, 11.3, 11.4], "r²SCAN+rVV10": [0.25, 0.25, 10.4, 10.7, 10.9], "optB88-vdW": [0.2, 0.2, 10.9, 11.1, 11.3], "RPBE": [0.04, 0.04, 12.6, 12.5, 12.5], "log10_prefactor": 12.9}, {"step": "Ir* → Ir(s)", "reaction_energy_eV": {"rev-vdW-DF2": -0.85, "r²SCAN+rVV10": -0.91, "optB88-vdW": -0.74, "RPBE": -0.7}}]}, {"dose": "O3", "sum": "10 O3(g) + 5 CF* → 5 CO2(g) + 10 O2(g) + 5 F*", "steps": [{"step": "O3(g) → O2* + O*", "times": "10", "note": "No minimum was found for O3*, whose pieces stand for it.", "rev-vdW-DF2": [-5.43, 0.0, 5.1, 5.0, 5.0], "r²SCAN+rVV10": [-5.93, 0.0, 5.1, 5.0, 5.0], "optB88-vdW": [-5.52, 0.0, 5.1, 5.0, 5.0], "RPBE": [-4.49, 0.0, 5.1, 5.0, 5.0]}, {"step": "CF* + O* → CFO*", "times": "5", "rev-vdW-DF2": [0.04, 0.79, 4.1, 5.6, 6.6], "r²SCAN+rVV10": [0.07, 0.85, 3.4, 5.0, 6.1], "optB88-vdW": [-0.03, 0.74, 4.6, 6.0, 6.9], "RPBE": [-0.12, 0.82, 3.8, 5.3, 6.4], "bonds_at_the_saddle": "O–C 1.98 Å", "log10_prefactor": 12.5}, {"step": "CFO* + O* → OCFO*", "times": "5", "rev-vdW-DF2": [-0.04, 0.63, 5.4, 6.5, 7.4], "r²SCAN+rVV10": [-0.03, 0.67, 5.0, 6.2, 7.1], "optB88-vdW": [-0.04, 0.67, 5.0, 6.2, 7.1], "RPBE": [-0.18, 0.78, 3.8, 5.3, 6.3], "bonds_at_the_saddle": "O–C 1.77 Å", "log10_prefactor": 12.1}, {"step": "OCFO* → CO2* + F*", "times": "5", "rev-vdW-DF2": [0.17, 0.99, 3.1, 4.9, 6.2], "r²SCAN+rVV10": [0.01, 1.07, 2.3, 4.2, 5.6], "optB88-vdW": [0.19, 0.95, 3.6, 5.3, 6.5], "RPBE": [0.51, 0.88, 4.3, 5.9, 7.0], "bonds_at_the_saddle": "C–F 1.40 Å", "log10_prefactor": 13.6}, {"step": "CO2* → CO2(g)", "times": "5", "values": "as above"}, {"step": "O2* → O2(g)", "times": "10", "rev-vdW-DF2": [2.0, 2.0, -4.0, -0.4, 2.1], "r²SCAN+rVV10": [1.94, 1.94, -3.5, 0.0, 2.5], "optB88-vdW": [2.02, 2.02, -4.3, -0.6, 1.9], "RPBE": [1.32, 1.32, 3.2, 5.5, 7.1], "log10_prefactor": 17.1}]}, {"dose": "H2", "sum": "5/2 H2(g) + 5 F* → 5 HF(g)", "steps": [{"step": "H2(g) → H2*", "times": "5/2", "rev-vdW-DF2": [-0.05, 0.0, 5.8, 5.7, 5.7], "r²SCAN+rVV10": [-0.07, 0.0, 5.8, 5.7, 5.7], "optB88-vdW": [-0.06, 0.0, 5.8, 5.7, 5.7], "RPBE": [0.03, 0.03, 5.8, 5.7, 5.7]}, {"step": "H2* → 2 H*, with no saddle by assumption", "times": "5/2", "note": "Many starts of H2* fell apart as they relaxed on the learned potential PET-MAD, so the simulation lets it split and rejoin with no saddle, beside any path that has one. DFT didn't test that.", "reaction_energy_eV": {"rev-vdW-DF2": -1.24, "r²SCAN+rVV10": -1.51, "optB88-vdW": -1.13, "RPBE": -1.04}}, {"step": "OH* + F* → HF* + O*", "times": "5", "note": "Its lowest proposed path had no saddle. Any further barrier is the height of a pose on that path over the lowest one.", "rev-vdW-DF2": [0.49, 0.49, 10.2, 11.0, 11.6], "r²SCAN+rVV10": [0.72, 0.72, 7.2, 8.5, 9.5], "optB88-vdW": [0.51, 0.51, 10.1, 10.9, 11.5], "RPBE": [0.22, 0.22, 13.0, 13.1, 13.1], "log10_prefactor": 15.3}, {"step": "HF* → HF(g)", "times": "5", "values": "as above"}, {"step": "H* + O* → OH*", "times": "5", "rev-vdW-DF2": [-0.02, 0.82, 5.0, 6.5, 7.5], "r²SCAN+rVV10": [-0.02, 0.93, 3.8, 5.5, 6.7], "optB88-vdW": [-0.04, 0.86, 4.6, 6.1, 7.2], "RPBE": [-0.07, 0.84, 4.8, 6.2, 7.3], "bonds_at_the_saddle": "O–H 1.40 Å", "log10_prefactor": 13.6}]}]}, "competing_reactions": {"fastest_steps_of_each_reactant_and_ligand": {"Ir(hfac)(CO)2*": [{"step": "Ir(hfac)(CO)2* → Ir(hfac)(CO)* + CO*, with no saddle by assumption", "values": "as above"}, {"step": "Ir(hfac)(CO)2* → Ir(hfac)(CO)* + CO*", "rev-vdW-DF2": [11.3, 11.5, 11.7], "r²SCAN+rVV10": [-0.99, 0.11, 11.6, 11.8, 12.0], "optB88-vdW": [-0.78, 0.13, 11.4, 11.7, 11.8], "RPBE": [-0.8, 0.12, 11.5, 11.7, 11.9], "bonds_at_the_saddle": "Ir–C 2.52 Å", "log10_prefactor": 12.8}, {"step": "Ir(hfac)(CO)2* → Ir(CF3C(O)CC(CF3)O)(CO)2* + H*", "rev-vdW-DF2": [0.6, 7.8, 8.7, 9.3], "r²SCAN+rVV10": [-0.55, 0.55, 8.3, 9.1, 9.7], "optB88-vdW": [-0.33, 0.74, 6.4, 7.5, 8.3], "RPBE": [-0.29, 5.4, 6.7, 7.6], "bonds_at_the_saddle": "C–H 1.50 Å", "log10_prefactor": 14.0}, {"step": "Ir(hfac)(CO)2* → Ir(hfac)(CO)2(g)", "rev-vdW-DF2": [3.51, 3.51, -18.6, -12.1, -7.6], "r²SCAN+rVV10": [4.24, 4.24, -26.4, -18.6, -13.1], "optB88-vdW": [3.48, 3.48, -18.3, -11.9, -7.4], "RPBE": [0.96, 0.96, 8.5, 10.3, 11.5], "log10_prefactor": 18.8}], "H2*": [{"step": "H2* → 2 H*, with no saddle by assumption", "values": "as above"}, {"step": "H2* → H2(g)", "rev-vdW-DF2": [0.05, 0.05, 11.7, 11.6, 11.6], "r²SCAN+rVV10": [0.07, 0.07, 11.5, 11.5, 11.4], "optB88-vdW": [0.06, 0.06, 11.5, 11.5, 11.5], "RPBE": [-0.03, 0.0, 12.6, 12.3, 12.2], "log10_prefactor": 12.1}], "CO*": [{"step": "CO* → CO(g)", "rev-vdW-DF2": [2.24, 2.24, -7.5, -3.5, -0.7], "r²SCAN+rVV10": [2.48, 2.48, -10.0, -5.6, -2.5], "optB88-vdW": [2.2, 2.2, -7.1, -3.2, -0.4], "RPBE": [1.87, 1.87, -3.6, -0.3, 2.0], "log10_prefactor": 16.2}, {"step": "CO* → C* + O*", "rev-vdW-DF2": [0.7, 2.12, -10.3, -6.5, -3.8], "r²SCAN+rVV10": [0.64, 2.19, -11.0, -7.1, -4.3], "optB88-vdW": [0.81, 2.15, -10.7, -6.8, -4.0], "RPBE": [1.04, 2.48, -14.2, -9.7, -6.5], "bonds_at_the_saddle": "C–O 2.00 Å", "log10_prefactor": 12.1}], "hfac*": [{"step": "hfac* → CHC(CF3)O* + CF3CO*", "rev-vdW-DF2": [-0.63, 0.58, 7.2, 8.2, 9.0], "r²SCAN+rVV10": [-0.76, 0.59, 7.1, 8.1, 8.9], "optB88-vdW": [-0.58, 0.59, 7.1, 8.2, 8.9], "RPBE": [-0.61, 0.5, 8.1, 9.0, 9.6], "bonds_at_the_saddle": "C–C 2.03 Å", "log10_prefactor": 13.3}, {"step": "hfac* → CF3C(O)CC(CF3)O* + H*", "rev-vdW-DF2": [-0.17, 0.81, 5.9, 7.2, 8.1], "r²SCAN+rVV10": [-0.36, 0.73, 6.8, 7.9, 8.7], "optB88-vdW": [-0.08, 0.91, 4.9, 6.4, 7.4], "RPBE": [-0.03, 0.89, 5.2, 6.6, 7.6], "bonds_at_the_saddle": "C–H 1.36 Å", "log10_prefactor": 14.4}, {"step": "hfac* + O* → CF3C(O)CC(CF3)O* + OH*", "rev-vdW-DF2": [-0.19, 0.94, 4.3, 5.8, 6.9], "r²SCAN+rVV10": [-0.38, 0.98, 3.9, 5.5, 6.6], "optB88-vdW": [-0.12, 1.02, 3.4, 5.1, 6.2], "RPBE": [-0.11, 1.03, 3.3, 5.0, 6.2], "bonds_at_the_saddle": "C–H 1.58 Å, H–O 1.11 Å", "log10_prefactor": 14.0}]}, "the_precursor_alone": {"about": "One dose and purge of the precursor on the clean face at 400 °C, in rev-vdW-DF2's simulation.", "gases_given_off_less_taken_up_per_nm2": {"CO2(g)": 4.1, "Ir(hfac)(CO)2(g)": -2.1, "HF(g)": 2.1, "CO(g)": 0.13}, "left_on_each_nm2": {"CF*": 10}, "one_of_its_routes": "Ir(hfac)(CO)2(g) → Ir(s) + 2 CO2(g) + HF(g) + 5 CF*", "steps": [{"step": "Ir(hfac)(CO)2(g) → Ir(hfac)(CO)2*", "values": "as above"}, {"step": "Ir(hfac)(CO)2* → Ir(hfac)(CO)* + CO*, with no saddle by assumption", "values": "as above"}, {"step": "Ir(hfac)(CO)* → Ir(hfac)* + CO*", "values": "as above"}, {"step": "Ir(hfac)* → Ir(CF3C(O)CC(CF3)O)* + H*", "values": "as above"}, {"step": "Ir(CF3C(O)CC(CF3)O)* → Ir* + CF3C(O)CC(CF3)O*", "values": "as above"}, {"step": "CF3C(O)CC(CF3)O* → CC(CF3)O* + CF3CO*", "values": "as above"}, {"step": "CC(CF3)O* → CF3CO* + C*", "values": "as above"}, {"step": "CF3CO* → CCF3* + O*", "times": "2", "values": "as above"}, {"step": "CCF3* → CCF2* + F*", "times": "2", "values": "as above"}, {"step": "CCF2* → CCF* + F*", "times": "2", "values": "as above"}, {"step": "CCF* → CF* + C*", "times": "2", "values": "as above"}, {"step": "CO* + O* → CO2*", "times": "2", "values": "as above"}, {"step": "CO2* → CO2(g)", "times": "2", "values": "as above"}, {"step": "C* + F* → CF*", "times": "3", "values": "as above"}, {"step": "F* + H* → HF*", "values": "as above"}, {"step": "HF* → HF(g)", "values": "as above"}, {"step": "Ir* → Ir(s)", "values": "as above"}]}, "by_thermodynamics": {"about": "Each reactant's most favourable overall reaction by itself or with the film, whatever its rate, among the calculated solids and this network's gases, by rev-vdW-DF2's free energy at 300 °C.", "Ir(hfac)(CO)2": {"reaction": "Ir(hfac)(CO)2(g) → Ir(s) + 15/4 C(s) + 5/4 CF4(g) + 2 CO2(g) + HF(g)", "electronic energy, and free energy at 200, 300 and 400 °C with each gas at 1 bar, in eV": {"rev-vdW-DF2": [-3.37, -5.46, -5.87, -6.27], "r²SCAN+rVV10": [-3.36, -5.46, -5.87, -6.27], "optB88-vdW": [-3.18, -5.28, -5.68, -6.08], "RPBE": [-3.02, -5.12, -5.53, -5.93]}, "agreement": "The functionals agree on the sign at 300 °C, where they differ by up to 0.34 eV, or 6% of its mean size."}, "O3": {"reaction": "3/2 Ir(s) + O3(g) → 3/2 IrO2(s)", "electronic energy, and free energy at 200, 300 and 400 °C with each gas at 1 bar, in eV": {"rev-vdW-DF2": [-5.52, -4.38, -4.16, -3.93], "r²SCAN+rVV10": [-6.27, -5.12, -4.9, -4.68], "optB88-vdW": [-5.96, -4.81, -4.59, -4.37], "RPBE": [-4.19, -3.04, -2.82, -2.6]}, "agreement": "The functionals agree on the sign at 300 °C, where they differ by up to 2.08 eV, or 51% of its mean size."}, "H2": "none"}, "decomposition_in_the_gas": {"method": "Single points in Gaussian bases in our DFT code, on PBE0-D3(BJ) structures, for the single steps that a search with the learned potential OrbMol-v2 found likeliest. Saddles have transition-state theory's rates, and bonds that break without one a ceiling, from rejoining at every collision. The rates are for 10 Pa of the vapour in 100 Pa of N2, and are forward ones alone, so less is lost where the products rejoin. Surfaces, chains and routes of several steps aren't counted, and can be far faster. Against 5 measured rates of silanes' and aluminium alkyls' eliminations at high pressure, the rates were off by a mean factor of 18.1 in ωB97M-V, 19.8 in PBE0-D3(BJ) and 86.0 in r²SCAN-D4. As free-energy barriers, in ωB97M-V, 8 differences between them of over 0.2 eV (0.68 on average) were 29% off, and 100% had the right sign. So ωB97M-V missed our pass mark (tenfold, with differences under 50% off and 85% right in sign). No transition metal's rate was checked, nor the slowing at low pressure. These rates aren't in the simulation.", "Ir(hfac)(CO)2": {"fastest_at_400_°C": "Ir(hfac)(CO)2 → Ir(hfac)(CO) + CO", "log10 of a ceiling on the calculated channels' forward rate per second at 200, 300 and 400 °C": {"ωB97M-V": [-11.9, -6.6, -2.9], "PBE0-D3(BJ)": [-14.6, -9.0, -4.9], "r²SCAN-D4": [-12.3, -7.7, -4.5], "ωB97M(2)": [-13.8, -8.2, -4.3], "CCSD(T)": [-13.0, -7.5, -3.6]}}, "O3": {"fastest_at_400_°C": "O3 → O2 + O", "log10 of a ceiling on the calculated channels' forward rate per second at 200, 300 and 400 °C": {"ωB97M-V": [0.5, 1.8, 2.7], "PBE0-D3(BJ)": [0.5, 1.8, 2.7], "r²SCAN-D4": [-1.4, 0.2, 1.4], "ωB97M(2)": [0.3, 1.6, 2.5], "CCSD(T)": [-1.6, 0.1, 1.3]}}, "H2": {"fastest_at_400_°C": "H2 → 2 H", "log10 of a ceiling on the calculated channels' forward rate per second at 200, 300 and 400 °C": {"ωB97M-V": [-39.8, -31.6, -25.8], "PBE0-D3(BJ)": [-38.0, -30.1, -24.5], "r²SCAN-D4": [-39.4, -31.3, -25.6], "ωB97M(2)": [-39.8, -31.6, -25.8], "CCSD(T)": [-40.2, -31.9, -26.1]}}}}, "simulated_growth": {"about": "Simulated every 25 °C. Growth is the metal's atoms a nm² in the last cycle, and counts from 0.15. It's unlimited, as in chemical vapour deposition, if it's over 30 or if a dose of the precursor by itself still deposits over a quarter as much after 200 to 1,900 s of it, on the shared steps, which lack any traps or routes that this cycle's add. That deposit may then still be changing, by tenfold or more. What one reactant deposits otherwise is named at about that share, and etching is a net loss of the metal. Such rates assume an endless supply of gas. Self-limited growth needn't be saturated, since the cycle may clear the residues that stop a reactant by itself. A window is where growth is self-limited, the metal's share of the deposit is within 9 at.% of the film's, the precursor doesn't go on depositing with its residues, and no foreign solid is named. One is named only if it's favoured at the end of every dose (in unlimited growth, of the precursor's), among the elements and the incomplete set of compounds, nearly all binary, that were calculated. The face also has to hold over one atom a nm² of each of its foreign elements, even if only in whole ligands, so a solid may be favoured within a window too. Of several, the one that gains most for each of its atoms is named, though another may be more stable. Where the cycles swing, and no solid passes that test in all of them, one that passes it in over half of them is named. All four functionals put every checked deposition from a halide, a carbonyl or RuO4 too far uphill, by about half of its enthalpy's mean size, so a lack of growth, or etching, may be false even where they agree.", "doubt": "The precursor's carbon has no sink in the model's main runs, so any that stays shuts the face, and limits the growth by assumption. A lack of deposition by the precursor alone, or a window's upper end, is therefore no sign that it's stable. In the other limit, if its carbon can also become graphite with no barrier, which may be too easy, the precursor alone still stops up to 650 °C in rev-vdW-DF2. Other residues, or fragments that don't reach bare C, can still shut the face, so that is no sign of stability either. IrO2 or IrO3 leaves as fast as its vapour pressure in the model allows at 325 to 650 °C in rev-vdW-DF2; 500 to 650 °C in r²SCAN+rVV10; 350 to 650 °C in optB88-vdW. That rate is an upper bound, and the pressure can be several powers of ten off, so any etching, onset or end of growth there is unsure. At 200 to 250 °C in rev-vdW-DF2; 225 to 275 °C in r²SCAN+rVV10; 200 to 225 and 400 °C in optB88-vdW the cycles don't settle, but swing, and their mean is given. Such swings need the model's uniform layer, and may not be real. Up to 400 °C the film is etched as IrO3 in only some functionals (400 °C in rev-vdW-DF2; 50 to 400 °C in RPBE), so that may be their error. At 50 °C that gas's vapour pressure is about 1e-21 Pa in rev-vdW-DF2, 1e-30 Pa in r²SCAN+rVV10, 1e-22 Pa in optB88-vdW and 1e2 Pa in RPBE.", "rev-vdW-DF2": {"outcomes": {"50 to 75 °C": "no growth of Ir", "100 to 375 °C": "self-limited growth", "400 to 650 °C": "etching"}, "°C": [100, 150, 200, 250, 300, 350, 400], "Ir in a cycle": [1.0, 1.2, 1.4, 1.9, 2.1, 1.9, -4.2], "Ir from the precursor alone, with no sink for its carbon": [0, 0, 0, 0, 0, 0, 0], "Ir from the precursor alone, if its residues can form solids, and its carbon graphite, with no barrier": [0, 0.01, 0, 0, 0, 0, 0], "still_changing_in_the_last_cycle": "50 °C", "where_the_layer_swings_from_cycle_to_cycle_so_that_the_last_ones'_mean_is_given": "200 to 275 °C", "C left in broken ligands by its first dose": [9.4, 9.5, 10, 11, 10, 10, 10], "at_75_°C_where_the_cycles_give_no_growth": {"left_on_each_nm2": {"H*": 13, "CHCF*": 5.5, "CCF3*": 0.86}}}, "r²SCAN+rVV10": {"outcomes": {"50 °C": "self-limited growth", "75 °C": "no growth of Ir", "100 to 575 °C": "self-limited growth", "600 to 650 °C": "etching"}, "°C": [100, 150, 200, 250, 300, 350, 400], "Ir in a cycle": [0.3, 1.1, 1.3, 1.5, 2.1, 2.3, 2.4], "Ir from the precursor alone, with no sink for its carbon": [0, 0.0055, 0, 0, 0, 0, 0], "Ir from the precursor alone, if its residues can form solids, and its carbon graphite, with no barrier": [0, 0, 0, 0, 0, 0, 0], "still_changing_in_the_last_cycle": "75 °C", "earlier_cycles_that_did_grow_where_the_last_doesn't,_if_ten_or_more": {"75 °C": 16}, "where_the_layer_swings_from_cycle_to_cycle_so_that_the_last_ones'_mean_is_given": "225 to 275 °C", "C left in broken ligands by its first dose": [8.6, 8.9, 9.7, 9.9, 10, 10, 10]}, "optB88-vdW": {"outcomes": {"50 to 75 °C": "no growth of Ir", "100 to 400 °C": "self-limited growth", "425 to 650 °C": "etching"}, "°C": [100, 150, 200, 250, 300, 350, 400], "Ir in a cycle": [0.47, 1.3, 1.6, 2.1, 2.4, 2.4, 0.56], "Ir from the precursor alone, with no sink for its carbon": [0, 0, 0, 0, 0, 0, 0], "Ir from the precursor alone, if its residues can form solids, and its carbon graphite, with no barrier": [0, 0, 0, 0, 0, 0, 0], "still_changing_in_the_last_cycle": "50 °C", "where_the_layer_swings_from_cycle_to_cycle_so_that_the_last_ones'_mean_is_given": "200 to 250 and 400 to 425 °C", "C left in broken ligands by its first dose": [9.5, 9.4, 11, 11, 11, 11, 11], "at_75_°C_where_the_cycles_give_no_growth": {"left_on_each_nm2": {"H*": 12, "CHCF*": 5.8, "CCF3*": 0.68}}}, "RPBE": {"outcomes": {"50 to 650 °C": "etching"}, "°C": [100, 150, 200, 250, 300, 350, 400], "Ir in a cycle": [-1500, -16000000, -15000000, -14000000, -12000000, -11000000, -10000000], "Ir from the precursor alone, with no sink for its carbon": [0, 0, 0, 0, 0, 0, 0], "Ir from the precursor alone, if its residues can form solids, and its carbon graphite, with no barrier": [0, 0, 0, 0, 0, 0, 0], "where_the_layer_swings_from_cycle_to_cycle_so_that_the_last_ones'_mean_is_given": "225 to 275 °C", "C left in broken ligands by its first dose": [6.1, 8.7, 9.3, 10, 9.7, 8.9, 8.4]}, "rev-vdW-DF2, if every adsorbate crowds every other": {"50 °C": "no growth of Ir", "75 to 125 °C": "self-limited growth", "150 °C": "self-limited growth, with solid C favoured", "175 to 375 °C": "self-limited growth", "400 to 650 °C": "etching"}}, "one_simulated_cycle": {"about": "The mean of the last 44 of the 100 cycles, which swing, of rev-vdW-DF2's simulation at 250 °C, on each nm². Only the largest amounts are given.", "doses": [{"dose": "Ir(hfac)(CO)2", "gases_given_off_less_taken_up": {"CO2(g)": 3.2, "Ir(hfac)(CO)2(g)": -1.9, "HF(g)": 0.92, "CO(g)": 0.88, "H2(g)": 0.28, "H2O(g)": 0.21}, "left_after_its_purge": {"CF*": 8.2, "CCF3*": 0.77, "C*": 0.49}}, {"dose": "O3", "gases_given_off_less_taken_up": {"O2(g)": 25000000, "O3(g)": -17000000, "CO2(g)": 7.9, "CF2O(g)": 1.2}, "left_after_its_purge": {"O*": 13, "F*": 6.4, "CF3C(O)O*": 0.52, "IrO*": 0.058}}, {"dose": "H2", "gases_given_off_less_taken_up": {"H2(g)": -18, "H2O(g)": 14, "HF(g)": 8.0}, "left_after_its_purge": {"C*": 1.0}}]}, "simulated_window_up_to_400_°C": {"rev-vdW-DF2": "100 to 375 °C", "r²SCAN+rVV10": "50 and 100 to 400 °C", "optB88-vdW": "100 to 400 °C", "RPBE": "none", "agreement": "The functionals disagree on whether there is one.", "rev-vdW-DF2, if every adsorbate crowds every other": "75 to 125 and 175 to 375 °C", "rev-vdW-DF2, if the steps whose tops weren't found have no barrier": "100 to 375 °C", "what the precursor's own deposition leaves of each window if its carbon can also become graphite with no barrier": {"rev-vdW-DF2": "100 to 375 °C", "r²SCAN+rVV10": "50 and 100 to 400 °C", "optB88-vdW": "100 to 400 °C"}, "caveat": "Within rev-vdW-DF2's window, a long dose of the precursor by itself favours solid C. It might go on decomposing on that solid, which the model can't show, so a real window may end far lower.", "solids_within_a_cycle": "At 250 °C, in most or all of the last cycles, rev-vdW-DF2 favours solid C after Ir(hfac)(CO)2, by 0.60 eV an atom; and IrO2 after O3, by 0.47 eV an atom. The model keeps such atoms on top, for another dose to remove, so a real film may be less pure, or that solid."}}